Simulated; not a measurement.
{"formula": "Na2Ti6O13", "space_group": "C2/m", "property": "relaxed structure and ground state", "method": {"name": "RPBE", "program": "dft", "in_general": "The crystal is relaxed with density functional theory in a plane-wave PAW code, using RPBE, a GGA functional, with spin. DFT starts from a learned potential's guess (PET-MAD or PET-OMat) where that lies near the starting structure, and from the starting structure too where the guess goes far. A few collinear magnetic orders are tried wherever a moment survives, and the relaxation keeps the starting symmetry unless such an order lowers it. All this is at 0 K, for perfectly ordered crystals, without zero-point energy, spin–orbit coupling, a Hubbard U or long-range dispersion forces."}, "structure": {"cell": {"a": 15.463, "b": 3.777, "c": 9.373, "beta": 99.7}, "sites": [["Na", "4i", 0.4625, 0, 0.2655], ["Ti", "4i", 0.115, 0, 0.0938], ["Ti", "4i", 0.1665, 0, 0.435], ["Ti", "4i", 0.2258, 0, 0.7703], ["O", "2a", 0, 0, 0], ["O", "4i", 0.0722, 0, 0.2897], ["O", "4i", 0.1274, 0, 0.6109], ["O", "4i", 0.1603, 0, 0.9082], ["O", "4i", 0.2415, 0, 0.2432], ["O", "4i", 0.2974, 0, 0.5716], ["O", "4i", 0.3552, 0, 0.8856]], "relaxed_in": "RPBE", "starting_structure": "a measured one from the Crystallography Open Database", "before_relaxation": {"space_group": "C2/m", "cell": {"a": 15.11, "b": 3.744, "c": 9.169, "beta": 98.98}, "sites": [["Na", "4i", 0.4611, 0, 0.2658], ["Ti", "4i", 0.1144, 0, 0.0973], ["Ti", "4i", 0.1663, 0, 0.4364], ["Ti", "4i", 0.228, 0, 0.7709], ["O", "2a", 0, 0, 0], ["O", "4i", 0.0705, 0, 0.2924], ["O", "4i", 0.1266, 0, 0.6141], ["O", "4i", 0.1637, 0, 0.9132], ["O", "4i", 0.24, 0, 0.2447], ["O", "4i", 0.297, 0, 0.5713], ["O", "4i", 0.3567, 0, 0.883]]}}, "values": {"volume_Å3_per_atom": 12.85, "density_g_per_cm3": 3.33, "formation_energy_eV_per_atom": -2.75, "band_gap_eV": 2.95, "least_direct_gap_eV": 2.97, "magnetic_order": "none"}, "measured": ["Measured at an unlisted temperature: a = 15.110 Å, b = 3.744 Å, c = 9.169 Å and β = 98.98° (Kataoka et al., Chemistry of Materials, 2011; COD 4000748). The relaxed volume is 5.3% larger. In the measured cell, the relaxed fractional coordinates put every atom within 0.07 Å of its measured place."], "notes_on_the_results": {"notes": ["Relaxed Na₂Ti₆O₁₃: space group C2/m, 21 atoms in the primitive cell, 12.85 Å³ per atom, 3.33 g/cm³", "Neighbours: Na has 6 O (2 at 2.52, 2 at 2.72 and 2 at 2.96 Å) [2 more O at 3.25 Å]. Ti1, Ti2 and Ti3 have 6 O at 1.77 to 2.32 Å [TiO₆ octahedron, uneven bonds, angles 77 to 109°]. O1 has 2 Ti at 1.85 Å (180° apart). O2 has 2 Ti at 1.82 and 2.05 Å (109° apart) and 2 Na at 2.52 Å. O3 has 2 Ti at 1.85 and 1.94 Å (111° apart) and 2 Na at 2.72 Å. O4 has 2 Ti at 1.77 and 1.98 Å (166° apart) and 2 Na at 2.96 Å. O5 has 4 Ti (2 at 1.96, 1 at 2.21 and 1 at 2.30 Å, the nearest two 148° apart). O6 has 4 Ti (2 at 1.97, 1 at 2.21 and 1 at 2.32 Å). O7 has 3 Ti (2 at 1.95 and 1 at 2.11 Å). The shortest Ti–Ti distance is 3.12 Å, Na–Ti 3.44 Å and Na–Na 3.78 Å.", "Formation energy: −2.750 eV per atom, from bcc Na (space group Im-3m), hcp Ti (space group P6_3/mmc) and O₂ molecules.", "Magnetism: no moments survive from a start with parallel spins.", "Band gap (RPBE): 2.95 eV, indirect, from a point near k = (0.35, 0.42, −0.27) to a point near k = (1, 0.33, 0). The least direct gap is 2.97 eV, at a point near k = (1, 0.33, 0). Here k is in the reciprocal axes of the conventional cell."]}, "run_times": {"this_calculation": ["RPBE single point, 2 runs (21 atoms): 9 s (48 k-points, spin-polarised) and 18 s (144 k-points) on 4 vCPUs (AMD EPYC).", "RPBE relaxation (21 atoms, 48 k-points, 7 steps): 10 s on 16 vCPUs (AMD EPYC).", "RPBE single point with band energies (21 atoms, 36 k-points, bands at 89 k-points): 8 s on 16 vCPUs (AMD EPYC).", "RPBE single point with band energies (21 atoms, 36 k-points, bands at 38 k-points): 16 s on 4 vCPUs (AMD EPYC).", "Together these used 7.7 vCPU-minutes."]}}